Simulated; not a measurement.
{"formula": "LaSc4Al5", "space_group": "P4/mmm", "property": "optical response and colour of a metal", "method": {"name": "r²SCAN", "program": "dft", "known_error": "In our tests on 21 metals, its reflectance near 633 nm missed the measured one by 4 percentage points in the median, but by 19 to 28 in copper, TiN and AuAl₂, and in an earlier test by 38 in VN."}, "notes": ["The spectrum is that of independent particles, without local fields or spin–orbit coupling. The free electrons' damping isn't calculated, but taken as 0.1 eV. The transitions between bands are smeared by 0.1 eV, and their lifetimes, which would smooth peaks and dips, are left out.", "A reflectance is a flat surface's at normal incidence, and the colour is that of its mirror reflection in daylight. They and ε are means over polarisations. The film is free-standing and has that mean ε, and the sunlight is AM1.5G. The sphere is far smaller than the wavelength, and a value for a range is a mean over photon energy.", "r²SCAN misplaces the f levels of La, so the transitions from or to them are unreliable.", "The lowest plasmon is taken as the first energy at which ε₁ rises through zero with an ε₂ under 2, or under 5 if that zero is sharp. The strongest peak of energy loss can lie far higher. Over 8 eV ε₁ often grazes zero, so the plasmon can be many eV wide, and another zero could have counted. Its energy hasn't been tested against measurement."], "structure": {"cell": {"a": 3.453, "c": 17.39}, "sites": [["La", "1a", 0, 0, 0], ["Sc", "2g", 0, 0, 0.2179], ["Sc", "2g", 0, 0, 0.4063], ["Al", "1d", 0.5, 0.5, 0.5], ["Al", "2h", 0.5, 0.5, 0.1265], ["Al", "2h", 0.5, 0.5, 0.3122]], "relaxed_in": "r²SCAN", "starting_structure": "a calculated one from the Alexandria database"}, "values": {"unscreened_plasma_energy_of_free_electrons_eV": 2.94, "least_unscreened_plasma_energy_over_polarisations_eV": 1.7, "polarisation_of_plasmon_and_onset": "across c", "lowest_plasmon_eV": 13.74, "interband_onset_eV": null, "reflectance_percent": {"450 nm": 59, "550 nm": 59, "633 nm": 60, "650 nm": 60}, "permittivity_at_633_nm": {"ε1": -2.5, "ε2": 27}, "interband_ε2": {"0.5 eV": 28, "0.75 eV": 32, "1 eV": 33, "1.25 eV": 34, "1.5 eV": 33, "2 eV": 26, "3 eV": 13, "5 eV": 5.8}, "plasmonic_quality_−ε1/ε2_at_633_nm": 0.09, "colour_CIELAB": {"L*": 81, "a*": 0, "b*": 1, "C*": 1}, "sunlight_absorbed_by_an_opaque_piece_percent": 41, "daylight_through_a_10_nm_film_percent": 19, "width_of_hyperbolic_range_eV": 0.0, "absorption_of_a_small_sphere_in_water_um2_per_um3": {"400 to 700 nm": 14, "700 to 1350 nm": 3.8}, "mean_interband_ε2_from_800_to_2500_nm": 33}, "ground_state": {"method": "r²SCAN", "program": "dft", "energy_above_hull_meV_per_atom": 34, "magnetic_order": "none"}, "notes_on_the_results": {"notes": ["The free electrons' plasma energy is 2.94 eV (3.4 across c and 1.7 along c). The plasmon is given for light polarised across c, where the crystal conducts best. That polarisation's ε₁ first rises through zero at 0.55 eV, but with an ε₂ of 31 that is too damped to count as a plasmon. The lowest zero that is sharp, or has little loss, is the plasmon at 13.74 eV. By axis, the lowest plasmons are: none under 8 eV (a zero at 0.55 eV is too damped) across c and 4.95 eV along c.", "Up to 8 eV, the mean ε₂ of the transitions between bands has a local peak of 9.9 at 6.2 eV. For light polarised across c, the ε₂ of the transitions between bands is already over 1 at 0.3 eV, the lowest energy that is looked at, so no onset is given. A clear window, in which it stays under 1 just above the plasmon, is looked for only where the plasmon lies under 5 eV.", "At 633 nm, by axis, ε is −5.0 + 26i across c and 2.6 + 28i along c. Depending on the polarisation, it reflects 62% across c and 57% along c, a contrast of 4 points by the unrounded values.", "Between 0.5 and 5 eV, a small sphere of it in water absorbs with its most prominent peak at 4.51 eV, where its cross-section for each volume is 78 μm² per μm³ and ε is −2.2 + 5.2i. The sphere's plasmon needs ε₁ near −3.5 and a small ε₂.", "From 4.95 eV to 5.33 eV, ε₁ is negative for one polarisation and positive for another, and that is the widest of several such stretches. But to count as hyperbolic it has to be larger in size than ε₂ in both, and no such range is 0.05 eV wide. Within that stretch it comes nearest at 5.04 eV, where ε is −1.3 + 6.1i across c and 0.49 + 5.6i along c."]}, "run_times": {"this_property": ["r²SCAN single point with independent-particle optics (10 atoms, 324 k-points, 162-point k-mesh for the optics, 130 bands, k·p interpolation between the k-points): 78 s on 4 vCPUs (AMD EPYC)."]}}